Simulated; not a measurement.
{"formula": "Sr2HoRuO6", "space_group": "P2_1/c", "property": "band gap and magnetic moments under pressure", "method": {"name": "r²SCAN, from cells of slightly less and more volume with the shape and atoms relaxed, at 0 K", "program": "our DFT code", "known_error": "In our tests of r²SCAN on nine mostly stiff crystals without moments, the gap's dE/d ln V was on average 1.0 eV from the measured one and its dE/dP 7 meV per GPa, though a soft crystal's error per GPa can be many times that, and those tests say nothing of a magnet's slopes; none of those tests used our PAW files with 4f in the core."}, "notes": ["With 4f held in the core, the band edges are those of the other electrons, and the real crystal may have a 4f level between them.", "The remaining notes are on the crystal's structure and ground state.", "Ho is calculated as trivalent, with its 4f electrons held in the core, so their moment and levels are left out. Its PAW file is pslibrary's, regenerated with an added f projector that was set by agreement with VASP.", "r²SCAN can choose the wrong magnetic order, or give one to a crystal that really has none."], "caution": "Some of these results are doubtful; see the notes after them.", "values": {"gap_slope_with_pressure_meV_per_GPa": -4.8, "gap_slope_with_log_volume_eV": 0.74, "least_direct_gap_slope_with_log_volume_eV": 0.64, "log_moment_slope_with_log_volume": 0.11, "hydrostatic_bulk_modulus_GPa": 154}, "structure": {"cell": {"a": 5.757, "b": 5.79, "c": 9.953, "beta": 125.02}, "sites": [["Sr", "4e", 0.2579, 0.0323, 0.7508], ["Ho", "2a", 0, 0, 0], ["Ru", "2d", 0.5, 0, 0.5], ["O", "4e", 0.1955, 0.0161, 0.2659], ["O", "4e", 0.2687, 0.7015, 0.0366], ["O", "4e", 0.3392, 0.2303, 0.038]], "relaxed_in": "r²SCAN", "starting_structure": "a measured one from the Crystallography Open Database"}, "ground_state": {"method": "r²SCAN", "program": "our DFT code", "energy_above_hull_meV_per_atom": 0, "band_gap_eV": 1.08, "magnetic_order_without_4f_moments": "antiferromagnetic"}, "notes_on_the_results": {"notes": ["With 2% less and more volume (steps of 0.02 in ln V), and the shape and atoms relaxed, in the same magnetic order, the pressure changes by +3.21 and −2.94 GPa, which is a bulk modulus of 154 GPa. Each 1% of volume changes a by 0.31%, b by 0.35% and c by 0.33%, and the angles too.", "The r²SCAN gap changes by −15 meV when squeezed and by +14 meV when stretched, so dE/d ln V is 0.74 eV and dE/dP is −4.8 meV per GPa.", "The least direct gap changes by −14 meV when squeezed and by +12 meV when stretched, so its dE/d ln V is 0.64 eV and its dE/dP is −4.2 meV per GPa.", "The integral of the spin density's size, which is 0.30 μB per atom, changes by −0.22% when squeezed and by +0.22% when stretched, so d ln m/d ln V is 0.11.", "A slope of under 1 eV in the volume is within the method's error, so even its sign is unsure.", "The remaining notes are on the crystal's structure and ground state.", "Without a U, the gap in r²SCAN of a compound with moments on an open d shell can be several times too narrow.", "The ground state leaves out spin–orbit coupling, which is strong on Ru, and can change or remove the moments, and with them the order and any gap."]}, "run_times": {"this_property": ["Our DFT code, r²SCAN relaxation in a fixed cell, 7 runs (20 atoms, 150 k-points, spin-polarised): from 45 s (2 steps) to 86 s (4 steps) on 16 vCPUs (AMD EPYC), summing to 7.9 min.", "Our DFT code, r²SCAN single point with band energies, 3 runs (20 atoms, 150 k-points, bands at 83 k-points, spin-polarised): 39 to 65 s each on 16 vCPUs (AMD EPYC), summing to 2.4 min.", "Together these used 2.7 vCPU-hours."]}}